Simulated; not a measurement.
{"series": "On MgF₂(110), MCl₄ hands one Cl to one Mg atom, and leaves with one of the surface's halogen atoms", "what_changes": "the central atom M", "about": "These values are gathered from the members' own records, and the series may have further members that aren't given here. A pair of members is compared in the methods that have both. The methods disagree on it if two put it in opposite orders, each by more than any stated margin, and it's otherwise too close to tell if one is within that margin. Signs are counted likewise. A percentage is null where the mean size is within the margin. Agreement between methods doesn't show that they're right.", "quantities": [{"quantity": "the barrier from the lowest earlier minimum on the surface to the saddle, in eV", "methods_and_checks": ["A model of a step in thermal atomic layer etching. Materials and reagents are varied systematically, so this pair needn't be a known or workable etch. A star marks what is bound to the surface. Each gas is the one written molecule, though some would condense or form dimers, as those of Al and Ga do strongly. Plane-wave PAW DFT on slabs in the DFT code, with no zero-point terms. A learned potential proposed the structures, r²SCAN+rVV10 converged them, and any other method is a single point on those. This sort missed our check against the temperatures at which chlorosilanes begin to exchange Cl for F on fluoride powders, which tests only an order. Over 14 cases, the path's highest point over the free reagent in r²SCAN+rVV10 put 16 of 22 like pairs (73%) in the measured order, where the mark was 75% and chance gives 50%. No other reagent or sort of surface was tested. Si(CH₃)₄, which doesn't react, lay above SiCl₄ on 5 of the 5 fluorides that have both values, where the mark was 5 of 6. No single step's measured barrier was found. RPBE has no dispersion term, so can put a state that dispersion binds, as it does a large adsorbed molecule, far too high. The methods' agreement is therefore also counted without it. A search with twice the effort and another seed led DFT to a highest saddle or a product over 0.1 eV lower in 8 of 28 repeated cases (by up to 1.19 eV), and to another sort of outcome in 3. On bare oxides alone, it found a lower one in 4 of 7. "], "members": [{"member": "Ge", "note": "F* + GeCl₄ → Cl* + GeFCl₃. Ge goes to a bridging F that isn't bonded to that Mg atom. In r²SCAN+rVV10 this path's own products lie 0.7 eV above the saddle. Once the gas had left, the ligand moved to another atom. Only a part of the step has a saddle."}, {"member": "Si", "note": "F* + SiCl₄ → Cl* + SiFCl₃. Si goes to a bridging F that isn't bonded to that Mg atom. Once the gas had left, the ligand moved to another atom.", "r²SCAN+rVV10": 0.7, "HSE06-D3(BJ)": 0.71, "rev-vdW-DF2": 0.68, "RPBE": 0.82, "ωB97M-V": 0.68}, {"member": "Sn", "note": "F* + SnCl₄ → Cl* + SnFCl₃. Sn goes to a bridging F that isn't bonded to that Mg atom. The Sn–F bond is already made at the path's start, and its forming may have a barrier. In r²SCAN+rVV10 this path's own products lie 2.2 eV above the saddle. Its own record lists a doubt. Its saddle is very loose, or another motion's.", "r²SCAN+rVV10": 0.69, "HSE06-D3(BJ)": 0.65, "rev-vdW-DF2": 0.67, "RPBE": 0.68, "ωB97M-V": 0.65}, {"member": "Ti", "note": "F* + TiCl₄ → Cl* + TiFCl₃. Ti goes to a bridging F that isn't bonded to that Mg atom. Once the gas had left, the ligand moved to another atom. The path rises with no saddle."}], "agreement": {"margin": 0.03, "all methods but RPBE": {"on_each_member's_sign": {"agree": 2, "disagree": 0}, "on_each_pair's_order": {"agree": 0, "disagree": 0, "too_close_to_tell": 1}}, "all methods": {"on_each_member's_sign": {"agree": 2, "disagree": 0}, "on_each_pair's_order": {"agree": 0, "disagree": 0, "too_close_to_tell": 1}}, "HSE06-D3(BJ) against r²SCAN+rVV10": {"on_each_member's_sign": {"agree": 2, "disagree": 0}, "on_each_pair's_order": {"agree": 0, "disagree": 0, "too_close_to_tell": 1}, "mean_difference": -0.015, "mean_absolute_difference_as_percent_of_the_mean_size": 3.6, "mean_absolute_difference_in_changes_between_members_as_percent_of_their_mean_size": null}, "rev-vdW-DF2 against r²SCAN+rVV10": {"on_each_member's_sign": {"agree": 2, "disagree": 0}, "on_each_pair's_order": {"agree": 0, "disagree": 0, "too_close_to_tell": 1}, "mean_difference": -0.02, "mean_absolute_difference_as_percent_of_the_mean_size": 2.9, "mean_absolute_difference_in_changes_between_members_as_percent_of_their_mean_size": null}, "ωB97M-V against r²SCAN+rVV10": {"on_each_member's_sign": {"agree": 2, "disagree": 0}, "on_each_pair's_order": {"agree": 0, "disagree": 0, "too_close_to_tell": 1}, "mean_difference": -0.03, "mean_absolute_difference_as_percent_of_the_mean_size": 4.3, "mean_absolute_difference_in_changes_between_members_as_percent_of_their_mean_size": null}, "RPBE against r²SCAN+rVV10": {"on_each_member's_sign": {"agree": 2, "disagree": 0}, "on_each_pair's_order": {"agree": 0, "disagree": 0, "too_close_to_tell": 1}, "mean_difference": 0.055, "mean_absolute_difference_as_percent_of_the_mean_size": 9.4, "mean_absolute_difference_in_changes_between_members_as_percent_of_their_mean_size": null}}}, {"quantity": "the largest rise on the whole way from the reactants to the products, any desorption included, in eV", "methods_and_checks": ["A model of a step in thermal atomic layer etching. Materials and reagents are varied systematically, so this pair needn't be a known or workable etch. A star marks what is bound to the surface. Each gas is the one written molecule, though some would condense or form dimers, as those of Al and Ga do strongly. Plane-wave PAW DFT on slabs in the DFT code, with no zero-point terms. A learned potential proposed the structures, r²SCAN+rVV10 converged them, and any other method is a single point on those. This sort missed our check against the temperatures at which chlorosilanes begin to exchange Cl for F on fluoride powders, which tests only an order. Over 14 cases, the path's highest point over the free reagent in r²SCAN+rVV10 put 16 of 22 like pairs (73%) in the measured order, where the mark was 75% and chance gives 50%. No other reagent or sort of surface was tested. Si(CH₃)₄, which doesn't react, lay above SiCl₄ on 5 of the 5 fluorides that have both values, where the mark was 5 of 6. No single step's measured barrier was found. RPBE has no dispersion term, so can put a state that dispersion binds, as it does a large adsorbed molecule, far too high. The methods' agreement is therefore also counted without it. A search with twice the effort and another seed led DFT to a highest saddle or a product over 0.1 eV lower in 8 of 28 repeated cases (by up to 1.19 eV), and to another sort of outcome in 3. On bare oxides alone, it found a lower one in 4 of 7. "], "members": [{"member": "Ge", "note": "F* + GeCl₄ → Cl* + GeFCl₃. Ge goes to a bridging F that isn't bonded to that Mg atom. In r²SCAN+rVV10 this path's own products lie 0.7 eV above the saddle. Once the gas had left, the ligand moved to another atom. Only a part of the step has a saddle, so this path may rise further.", "r²SCAN+rVV10": 1.19, "HSE06-D3(BJ)": 1.24, "rev-vdW-DF2": 1.13, "RPBE": 0.8, "ωB97M-V": 1.16}, {"member": "Si", "note": "F* + SiCl₄ → Cl* + SiFCl₃. Si goes to a bridging F that isn't bonded to that Mg atom. Once the gas had left, the ligand moved to another atom. In r²SCAN+rVV10 it is the leaving molecule's desorption (with any later settling of the surface), after the exchange, from the most strongly bound state that a separate search found, into which no path was calculated. Along the path alone it's 0.70 eV.", "r²SCAN+rVV10": 0.94, "HSE06-D3(BJ)": 0.98, "rev-vdW-DF2": 0.76, "RPBE": 1.05, "ωB97M-V": 0.91}, {"member": "Sn", "note": "F* + SnCl₄ → Cl* + SnFCl₃. Sn goes to a bridging F that isn't bonded to that Mg atom. The Sn–F bond is already made at the path's start, and its forming may have a barrier. In r²SCAN+rVV10 this path's own products lie 2.2 eV above the saddle. Its path ends far above the lowest product."}, {"member": "Ti", "note": "F* + TiCl₄ → Cl* + TiFCl₃. Ti goes to a bridging F that isn't bonded to that Mg atom. Once the gas had left, the ligand moved to another atom. The path was followed only to where the leaving halogen is still bonded to the surface, so a saddle may follow, and the rise may be larger. No saddle was found on its path. Its own record lists a doubt.", "r²SCAN+rVV10": 1.61, "HSE06-D3(BJ)": 1.57, "rev-vdW-DF2": 1.29, "RPBE": 0.28, "ωB97M-V": 1.54}], "agreement": {"margin": 0.03, "all methods but RPBE": {"on_each_member's_sign": {"agree": 3, "disagree": 0}, "on_each_pair's_order": {"agree": 3, "disagree": 0}}, "all methods": {"on_each_member's_sign": {"agree": 3, "disagree": 0}, "on_each_pair's_order": {"agree": 0, "disagree": 3}}, "HSE06-D3(BJ) against r²SCAN+rVV10": {"on_each_member's_sign": {"agree": 3, "disagree": 0}, "on_each_pair's_order": {"agree": 3, "disagree": 0}, "mean_difference": 0.0167, "mean_absolute_difference_as_percent_of_the_mean_size": 3.5, "mean_absolute_difference_in_changes_between_members_as_percent_of_their_mean_size": 13.4}, "rev-vdW-DF2 against r²SCAN+rVV10": {"on_each_member's_sign": {"agree": 3, "disagree": 0}, "on_each_pair's_order": {"agree": 3, "disagree": 0}, "mean_difference": -0.187, "mean_absolute_difference_as_percent_of_the_mean_size": 15.0, "mean_absolute_difference_in_changes_between_members_as_percent_of_their_mean_size": 38.8}, "ωB97M-V against r²SCAN+rVV10": {"on_each_member's_sign": {"agree": 3, "disagree": 0}, "on_each_pair's_order": {"agree": 3, "disagree": 0}, "mean_difference": -0.0433, "mean_absolute_difference_as_percent_of_the_mean_size": 3.5, "mean_absolute_difference_in_changes_between_members_as_percent_of_their_mean_size": 6.0}, "RPBE against r²SCAN+rVV10": {"on_each_member's_sign": {"agree": 3, "disagree": 0}, "on_each_pair's_order": {"agree": 0, "disagree": 3}, "mean_difference": -0.537, "mean_absolute_difference_as_percent_of_the_mean_size": 48.9, "mean_absolute_difference_in_changes_between_members_as_percent_of_their_mean_size": 214.9}}}, {"quantity": "the saddle's energy from the gas, in eV", "methods_and_checks": ["A model of a step in thermal atomic layer etching. Materials and reagents are varied systematically, so this pair needn't be a known or workable etch. A star marks what is bound to the surface. Each gas is the one written molecule, though some would condense or form dimers, as those of Al and Ga do strongly. Plane-wave PAW DFT on slabs in the DFT code, with no zero-point terms. A learned potential proposed the structures, r²SCAN+rVV10 converged them, and any other method is a single point on those. This sort missed our check against the temperatures at which chlorosilanes begin to exchange Cl for F on fluoride powders, which tests only an order. Over 14 cases, the path's highest point over the free reagent in r²SCAN+rVV10 put 16 of 22 like pairs (73%) in the measured order, where the mark was 75% and chance gives 50%. No other reagent or sort of surface was tested. Si(CH₃)₄, which doesn't react, lay above SiCl₄ on 5 of the 5 fluorides that have both values, where the mark was 5 of 6. No single step's measured barrier was found. RPBE has no dispersion term, so can put a state that dispersion binds, as it does a large adsorbed molecule, far too high. The methods' agreement is therefore also counted without it. A search with twice the effort and another seed led DFT to a highest saddle or a product over 0.1 eV lower in 8 of 28 repeated cases (by up to 1.19 eV), and to another sort of outcome in 3. On bare oxides alone, it found a lower one in 4 of 7. "], "members": [{"member": "Ge", "note": "F* + GeCl₄ → Cl* + GeFCl₃. Ge goes to a bridging F that isn't bonded to that Mg atom. In r²SCAN+rVV10 this path's own products lie 0.7 eV above the saddle. Once the gas had left, the ligand moved to another atom. Only a part of the step has a saddle."}, {"member": "Si", "note": "F* + SiCl₄ → Cl* + SiFCl₃. Si goes to a bridging F that isn't bonded to that Mg atom. Once the gas had left, the ligand moved to another atom.", "r²SCAN+rVV10": -0.03, "HSE06-D3(BJ)": -0.1, "rev-vdW-DF2": 0.11, "RPBE": 1.05, "ωB97M-V": -0.04}, {"member": "Sn", "note": "F* + SnCl₄ → Cl* + SnFCl₃. Sn goes to a bridging F that isn't bonded to that Mg atom. The Sn–F bond is already made at the path's start, and its forming may have a barrier. In r²SCAN+rVV10 this path's own products lie 2.2 eV above the saddle. Its own record lists a doubt. Its saddle is very loose, or another motion's.", "r²SCAN+rVV10": -0.71, "HSE06-D3(BJ)": -0.64, "rev-vdW-DF2": -0.29, "RPBE": 0.97, "ωB97M-V": -0.64}, {"member": "Ti", "note": "F* + TiCl₄ → Cl* + TiFCl₃. Ti goes to a bridging F that isn't bonded to that Mg atom. Once the gas had left, the ligand moved to another atom. The path rises with no saddle."}], "agreement": {"margin": 0.03, "all methods but RPBE": {"on_each_member's_sign": {"agree": 1, "disagree": 1}, "on_each_pair's_order": {"agree": 1, "disagree": 0}}, "all methods": {"on_each_member's_sign": {"agree": 0, "disagree": 2}, "on_each_pair's_order": {"agree": 1, "disagree": 0}}, "HSE06-D3(BJ) against r²SCAN+rVV10": {"on_each_member's_sign": {"agree": 1, "disagree": 0, "too_close_to_tell": 1}, "on_each_pair's_order": {"agree": 1, "disagree": 0}, "mean_difference": 0.0, "mean_absolute_difference_as_percent_of_the_mean_size": 18.9, "mean_absolute_difference_in_changes_between_members_as_percent_of_their_mean_size": 20.6}, "rev-vdW-DF2 against r²SCAN+rVV10": {"on_each_member's_sign": {"agree": 1, "disagree": 0, "too_close_to_tell": 1}, "on_each_pair's_order": {"agree": 1, "disagree": 0}, "mean_difference": 0.28, "mean_absolute_difference_as_percent_of_the_mean_size": 75.7, "mean_absolute_difference_in_changes_between_members_as_percent_of_their_mean_size": 41.2}, "ωB97M-V against r²SCAN+rVV10": {"on_each_member's_sign": {"agree": 1, "disagree": 0, "too_close_to_tell": 1}, "on_each_pair's_order": {"agree": 1, "disagree": 0}, "mean_difference": 0.03, "mean_absolute_difference_as_percent_of_the_mean_size": 10.8, "mean_absolute_difference_in_changes_between_members_as_percent_of_their_mean_size": 11.8}, "RPBE against r²SCAN+rVV10": {"on_each_member's_sign": {"agree": 0, "disagree": 1, "too_close_to_tell": 1}, "on_each_pair's_order": {"agree": 1, "disagree": 0}, "mean_difference": 1.38, "mean_absolute_difference_as_percent_of_the_mean_size": 373.0, "mean_absolute_difference_in_changes_between_members_as_percent_of_their_mean_size": 88.2}}}, {"quantity": "the adsorption energy, in eV", "methods_and_checks": ["A model of a step in thermal atomic layer etching. Materials and reagents are varied systematically, so this pair needn't be a known or workable etch. A star marks what is bound to the surface. Each gas is the one written molecule, though some would condense or form dimers, as those of Al and Ga do strongly. Plane-wave PAW DFT on slabs in the DFT code, with no zero-point terms. A learned potential proposed the structures, r²SCAN+rVV10 converged them, and any other method is a single point on those. This sort missed our check against the temperatures at which chlorosilanes begin to exchange Cl for F on fluoride powders, which tests only an order. Over 14 cases, the path's highest point over the free reagent in r²SCAN+rVV10 put 16 of 22 like pairs (73%) in the measured order, where the mark was 75% and chance gives 50%. No other reagent or sort of surface was tested. Si(CH₃)₄, which doesn't react, lay above SiCl₄ on 5 of the 5 fluorides that have both values, where the mark was 5 of 6. No single step's measured barrier was found. RPBE has no dispersion term, so can put a state that dispersion binds, as it does a large adsorbed molecule, far too high. The methods' agreement is therefore also counted without it. A search with twice the effort and another seed led DFT to a highest saddle or a product over 0.1 eV lower in 8 of 28 repeated cases (by up to 1.19 eV), and to another sort of outcome in 3. On bare oxides alone, it found a lower one in 4 of 7. "], "members": [{"member": "Ge", "note": "F* + GeCl₄ → Cl* + GeFCl₃. Once the gas had left, the ligand moved to another atom.", "r²SCAN+rVV10": -0.77, "HSE06-D3(BJ)": -0.84, "rev-vdW-DF2": -0.6, "RPBE": 0.21, "ωB97M-V": -0.75}, {"member": "Si", "note": "F* + SiCl₄ → Cl* + SiFCl₃. Once the gas had left, the ligand moved to another atom.", "r²SCAN+rVV10": -0.73, "HSE06-D3(BJ)": -0.81, "rev-vdW-DF2": -0.57, "RPBE": 0.23, "ωB97M-V": -0.71}, {"member": "Sn", "note": "F* + SnCl₄ → Cl* + SnFCl₃. The gas is bound as an adduct, by its Sn to the surface's F. Its own record lists a doubt.", "r²SCAN+rVV10": -1.4, "HSE06-D3(BJ)": -1.29, "rev-vdW-DF2": -0.96, "RPBE": 0.29, "ωB97M-V": -1.29}, {"member": "Ti", "note": "F* + TiCl₄ → Cl* + TiFCl₃. The gas is bound as an adduct, by its Ti to the surface's F. Once the gas had left, the ligand moved to another atom. Its own record lists a doubt.", "r²SCAN+rVV10": -1.47, "HSE06-D3(BJ)": -1.49, "rev-vdW-DF2": -1.08, "RPBE": 0.17, "ωB97M-V": -1.46}], "agreement": {"margin": 0.03, "all methods but RPBE": {"on_each_member's_sign": {"agree": 4, "disagree": 0}, "on_each_pair's_order": {"agree": 5, "disagree": 0, "too_close_to_tell": 1}}, "all methods": {"on_each_member's_sign": {"agree": 0, "disagree": 4}, "on_each_pair's_order": {"agree": 3, "disagree": 2, "too_close_to_tell": 1}}, "HSE06-D3(BJ) against r²SCAN+rVV10": {"on_each_member's_sign": {"agree": 4, "disagree": 0}, "on_each_pair's_order": {"agree": 5, "disagree": 0, "too_close_to_tell": 1}, "mean_difference": -0.015, "mean_absolute_difference_as_percent_of_the_mean_size": 6.4, "mean_absolute_difference_in_changes_between_members_as_percent_of_their_mean_size": 21.8}, "rev-vdW-DF2 against r²SCAN+rVV10": {"on_each_member's_sign": {"agree": 4, "disagree": 0}, "on_each_pair's_order": {"agree": 5, "disagree": 0, "too_close_to_tell": 1}, "mean_difference": 0.29, "mean_absolute_difference_as_percent_of_the_mean_size": 26.5, "mean_absolute_difference_in_changes_between_members_as_percent_of_their_mean_size": 37.2}, "ωB97M-V against r²SCAN+rVV10": {"on_each_member's_sign": {"agree": 4, "disagree": 0}, "on_each_pair's_order": {"agree": 6, "disagree": 0}, "mean_difference": 0.04, "mean_absolute_difference_as_percent_of_the_mean_size": 3.7, "mean_absolute_difference_in_changes_between_members_as_percent_of_their_mean_size": 10.5}, "RPBE against r²SCAN+rVV10": {"on_each_member's_sign": {"agree": 0, "disagree": 4}, "on_each_pair's_order": {"agree": 3, "disagree": 2, "too_close_to_tell": 1}, "mean_difference": 1.32, "mean_absolute_difference_as_percent_of_the_mean_size": 120.6, "mean_absolute_difference_in_changes_between_members_as_percent_of_their_mean_size": 100.0}}}, {"quantity": "the reaction energy, in eV", "methods_and_checks": ["A model of a step in thermal atomic layer etching. Materials and reagents are varied systematically, so this pair needn't be a known or workable etch. A star marks what is bound to the surface. Each gas is the one written molecule, though some would condense or form dimers, as those of Al and Ga do strongly. Plane-wave PAW DFT on slabs in the DFT code, with no zero-point terms. A learned potential proposed the structures, r²SCAN+rVV10 converged them, and any other method is a single point on those. This sort missed our check against the temperatures at which chlorosilanes begin to exchange Cl for F on fluoride powders, which tests only an order. Over 14 cases, the path's highest point over the free reagent in r²SCAN+rVV10 put 16 of 22 like pairs (73%) in the measured order, where the mark was 75% and chance gives 50%. No other reagent or sort of surface was tested. Si(CH₃)₄, which doesn't react, lay above SiCl₄ on 5 of the 5 fluorides that have both values, where the mark was 5 of 6. No single step's measured barrier was found. RPBE has no dispersion term, so can put a state that dispersion binds, as it does a large adsorbed molecule, far too high. The methods' agreement is therefore also counted without it. A search with twice the effort and another seed led DFT to a highest saddle or a product over 0.1 eV lower in 8 of 28 repeated cases (by up to 1.19 eV), and to another sort of outcome in 3. On bare oxides alone, it found a lower one in 4 of 7. "], "members": [{"member": "Ge", "note": "F* + GeCl₄ → Cl* + GeFCl₃. Once the gas had left, the ligand moved to another atom. A first search with the ligand held on the reacting atom put it 0.5 eV higher in r²SCAN+rVV10.", "r²SCAN+rVV10": 0.42, "HSE06-D3(BJ)": 0.4, "rev-vdW-DF2": 0.53, "RPBE": 0.62, "ωB97M-V": 0.42}, {"member": "Si", "note": "F* + SiCl₄ → Cl* + SiFCl₃. Once the gas had left, the ligand moved to another atom. A first search with the ligand held on the reacting atom put it 0.5 eV higher in r²SCAN+rVV10.", "r²SCAN+rVV10": -0.19, "HSE06-D3(BJ)": -0.21, "rev-vdW-DF2": -0.06, "RPBE": 0.07, "ωB97M-V": -0.2}, {"member": "Sn", "note": "F* + SnCl₄ → Cl* + SnFCl₃. The surface after is in the lowest form that was found with the ligand on that atom, and not the path's own. Its own record lists a doubt. ", "r²SCAN+rVV10": 1.18, "rev-vdW-DF2": 1.24, "RPBE": 1.41, "HSE06-D3(BJ)": 1.15, "ωB97M-V": 1.17}, {"member": "Ti", "note": "F* + TiCl₄ → Cl* + TiFCl₃. Once the gas had left, the ligand moved to another atom. A first search with the ligand held on the reacting atom put it 0.5 eV higher in r²SCAN+rVV10. Its own record lists a doubt.", "r²SCAN+rVV10": 0.14, "HSE06-D3(BJ)": 0.08, "rev-vdW-DF2": 0.21, "RPBE": 0.28, "ωB97M-V": 0.08}], "agreement": {"margin": 0.03, "all methods but RPBE": {"on_each_member's_sign": {"agree": 4, "disagree": 0}, "on_each_pair's_order": {"agree": 6, "disagree": 0}}, "all methods": {"on_each_member's_sign": {"agree": 3, "disagree": 1}, "on_each_pair's_order": {"agree": 6, "disagree": 0}}, "HSE06-D3(BJ) against r²SCAN+rVV10": {"on_each_member's_sign": {"agree": 4, "disagree": 0}, "on_each_pair's_order": {"agree": 6, "disagree": 0}, "mean_difference": -0.0325, "mean_absolute_difference_as_percent_of_the_mean_size": 6.7, "mean_absolute_difference_in_changes_between_members_as_percent_of_their_mean_size": 3.0}, "rev-vdW-DF2 against r²SCAN+rVV10": {"on_each_member's_sign": {"agree": 4, "disagree": 0}, "on_each_pair's_order": {"agree": 6, "disagree": 0}, "mean_difference": 0.0925, "mean_absolute_difference_as_percent_of_the_mean_size": 19.2, "mean_absolute_difference_in_changes_between_members_as_percent_of_their_mean_size": 5.7}, "ωB97M-V against r²SCAN+rVV10": {"on_each_member's_sign": {"agree": 4, "disagree": 0}, "on_each_pair's_order": {"agree": 6, "disagree": 0}, "mean_difference": -0.02, "mean_absolute_difference_as_percent_of_the_mean_size": 4.1, "mean_absolute_difference_in_changes_between_members_as_percent_of_their_mean_size": 4.1}, "RPBE against r²SCAN+rVV10": {"on_each_member's_sign": {"agree": 3, "disagree": 1}, "on_each_pair's_order": {"agree": 6, "disagree": 0}, "mean_difference": 0.208, "mean_absolute_difference_as_percent_of_the_mean_size": 43.0, "mean_absolute_difference_in_changes_between_members_as_percent_of_their_mean_size": 8.9}}}]}